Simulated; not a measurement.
{"subject": "Segregation of Ru in place of Ni to the Σ3 (111)[1-10] symmetric tilt boundary of NiAl (CsCl type)", "series": ["Guests in place of Ni at the Σ3 (111)[1-10] symmetric tilt boundary of NiAl (CsCl type), in which the guest changes", "Ru in place of Ni at the grain boundaries of NiAl (CsCl type), in which the boundary changes"], "method": "Plane-wave PAW r²SCAN, at a cutoff of 480 eV, with no spin–orbit coupling, zero-point energy or entropy. The periodic cell has 128 sites and one guest for every 0.57 nm² of the boundary, 8.1 Å from its images. Its size is fixed, and its second boundary, whose atoms are held, is 13.6 Å away. The learned potential PET-MAD proposed forms at the boundary from 24 starts. r²SCAN relaxed 2 of those forms, mostly the likeliest to be lowest. The perfect crystal, in a cell of 128 sites, was searched likewise. Throughout, the perfect crystal included, the guest replaces one Ni atom. It may prefer another sort of site, which isn't compared here. A guest beside a vacancy wasn't tried, and a large one may lie lower there. Relaxations ran to 0.015 eV/Å, looser than the program's default, on 6 k-points with a Gaussian smearing of 0.25 eV. Each energy is a single point on 35 k-points, at a smearing of 0.15 eV, with a search for lower electronic states, extrapolated to no smearing. In those the program solves a few k-points and interpolates to the rest, which isn't its default, and the search's trials take a coarser mesh. The other cells' meshes are about as dense. The other methods are such single points on r²SCAN's lowest structures, scaled to their own volume of NiAl: PBEsol (360 eV, lengths × 0.9993) and RPBE (360 eV, lengths × 1.0186). Neighbours are an element's atoms up to 1.25 times as far as its nearest. A segregation energy is a form's energy less that of the guest's lowest form in the perfect crystal, so a negative one means that the boundary binds it. Whether the guest would dissolve or precipitate isn't tested.", "known_errors": "In our tests on 6 cases in conducting compounds, twice the area moved the lowest segregation energy by 0.03 eV on average (3% of the mean size, and at most 0.05 eV), and the change in the work of separation by 0.02 eV on average (2% of the mean size, and at most 0.03 eV). Harder searches on other potentials found a form over 0.05 eV lower, in the bulk or at the boundary, in 1 of 20 random cases, and on the faces in 1 of 20. The wider cells were of NiAl, RuAl and TiN, the searches were in those, ZrN and TaN, and neither had a silicide or an antisite.", "lab_check": "Too few measurements could be compared to pass or fail our segregation energies in conducting compounds. Against the only one, a loosely measured free energy in NiAl, r²SCAN bound the guest too strongly, by 438% of the measured size.", "clean_boundary": {"method": "r²SCAN", "crystal": "CsCl type", "sigma": 3, "disorientation_deg": 60.0, "energy_J_m2": 0.834, "excess_volume_A": 0.34, "work_of_separation_J_m2": 3.69, "roomiest_hole_radius_A": 1.94, "roomiest_hole_radius_in_the_bulk_A": 1.6, "repeat_in_coincidence_cells": 1, "found_by": "A search of 665 trials on interatomic potentials, ranked by the learned PET-MAD, varied the grains' slide, the boundary's number of atoms and its repeat, at the crystal's composition. r²SCAN relaxed the lowest candidates, and this is the lowest of those that ended soundly, or the simplest that ties with it."}, "in_the_perfect_crystal": [{"form": "in place of Ni", "r²SCAN": {"site_without_the_guest": {"neighbours": "8 Al at a mean 2.48 Å and 6 Ni at a mean 2.86 Å", "Voronoi_volume_A3": 11.7}, "guest_to_neighbours_A": {"Al": [2.51, 2.51, 2.51, 2.51, 2.51, 2.51, 2.52, 2.52], "Ni": [2.86, 2.86, 2.86, 2.86, 2.86, 2.86]}, "guest_Voronoi_volume_A3": 12.1, "largest_move_of_the_host_A": 0.03, "guest_Bader_charge_e": -3.12}}], "at_the_boundary": [{"form": "in place of Ni, 2.6 Å from the plane", "such_places_per_nm2": 14.08, "r²SCAN": {"site_without_the_guest": {"neighbours": "8 Al at a mean 2.51 Å and 6 Ni at a mean 2.81 Å", "Voronoi_volume_A3": 11.9}, "guest_to_neighbours_A": {"Al": [2.52, 2.52, 2.52, 2.52, 2.52, 2.52, 2.52, 2.64], "Ni": [2.78, 2.78, 2.78, 2.87, 2.87, 2.87]}, "guest_Voronoi_volume_A3": 12.2, "largest_move_of_the_host_A": 0.05, "guest_Bader_charge_e": -2.92, "segregation_energy_eV": -0.18}}, {"form": "in place of Ni, 1.2 Å from the plane", "such_places_per_nm2": 14.08, "r²SCAN": {"site_without_the_guest": {"neighbours": "7 Al at a mean 2.49 Å and 4 Ni at a mean 2.63 Å", "Voronoi_volume_A3": 11.8}, "guest_to_neighbours_A": {"Ni": [2.38, 2.8, 2.8, 2.8], "Al": [2.43, 2.46, 2.46, 2.46, 2.64, 2.64, 2.65]}, "guest_Voronoi_volume_A3": 12.5, "largest_move_of_the_host_A": 0.08, "guest_Bader_charge_e": -3.13, "segregation_energy_eV": 0.64}}], "lowest_form": {"segregation_energy_eV": {"r²SCAN": -0.18, "PBEsol": -0.16, "RPBE": -0.13}, "agreement": "The methods agree on the sign. In r²SCAN, PBEsol and RPBE the boundary binds the guest. They span 0.05 eV, or 28% of the largest."}, "cohesion": {"method": "The cell is parted at the weakest cut that was found for the clean boundary (others may be as weak) by 13 Å of vacuum, with a dipole correction, and relaxed. The change in the work of separation is the guest's energy on the faces less that in its lowest form at the boundary (Rice and Wang's measure), so a positive one strengthens it and a negative one embrittles it. This is ideal brittle parting, with no plasticity, and it matters only as far as the guest gathers there. r²SCAN relaxed 3 of the potential's forms on the faces.", "lab_check": "Too few measurements could be compared to pass or fail our changes to cohesion in conducting compounds. r²SCAN had the right sign for 0 of 2 guests that mechanical tests find to strengthen NiAl's boundaries, or for 2 of 2 with the guest left where the cut finds it. No other compound was checked.", "doubts": ["Some of these results are doubtful; see the notes after them."], "with_the_guest_in_its_lowest_form_on_or_just_under_either_face": {"form": "in place of Ni, 2.5 Å beneath the outermost plane of a face that ends in Al", "r²SCAN": {"site_without_the_guest": {"neighbours": "8 Al at a mean 2.49 Å and 6 Ni at a mean 2.85 Å", "Voronoi_volume_A3": 11.7}, "guest_to_neighbours_A": {"Al": [2.49, 2.5, 2.5, 2.5, 2.5, 2.55, 2.55, 2.55], "Ni": [2.85, 2.85, 2.85, 2.85, 2.85, 2.85]}, "guest_Voronoi_volume_A3": 12.1, "largest_move_of_the_host_A": 0.06, "guest_Bader_charge_e": -3.07, "change_in_work_function_eV": 0.0, "segregation_energy_eV": -0.17}, "change_in_work_of_separation_eV_per_guest": {"r²SCAN": 0.01, "PBEsol": 0.03, "RPBE": 0.02}, "at_this_coverage": {"r²SCAN": {"J_m2": 0.0, "percent_of_the_clean_work": 0.1}}, "agreement": "In r²SCAN, PBEsol and RPBE the value is within 0.05 eV of zero."}, "with_the_guest_left_where_that_cut_finds_it": "the same form", "notes_on_the_results": {"doubts": ["So its faces are metastable, and the value of a guest that disturbs them is unsure by up to about 0.7 eV."]}}, "structure": {"about": "The lowest form at the boundary, relaxed in r²SCAN, in Å, from the guest outwards. The boundary is normal to z.", "cell": [[8.1, 0.0, 0.0], [4.05, 7.015, 0.0], [0.0, 0.0, 27.127]], "atoms": "Ru 0.00 0.00 0.00; Al -2.04 -1.18 0.90; Al 2.04 -1.18 0.90; Al 0.00 2.35 0.90; Al 0.00 0.00 -2.52; Al 2.04 1.18 -0.89; Al -2.05 1.18 -0.89; Al 0.00 -2.36 -0.89; Al 0.00 0.00 2.64; Ni -2.04 1.18 1.47; Ni 0.00 -2.36 1.47; Ni 2.04 1.18 1.47; Ni 0.00 2.34 -1.66; Ni 2.03 -1.17 -1.66; Ni -2.03 -1.17 -1.66; Ni -2.03 -3.51 0.05; Ni -4.05 0.00 0.05; Ni 2.03 1.17 -3.36; Ni -2.04 1.17 -3.36; Ni 0.00 -2.35 -3.36; Ni -2.03 1.17 3.83; Ni 0.00 -2.34 3.83; Ni 2.03 1.17 3.83; Al 2.02 3.50 -2.49; Al 4.05 0.00 -2.49; Al -4.05 -2.34 -0.87; Al 4.05 2.34 0.89; Al 0.00 2.34 -4.15; Al 2.03 -1.18 -4.15; Al -2.03 -1.17 -4.15; Al 2.04 3.50 2.65; Al 4.05 0.01 2.65; Ni -4.05 -2.34 1.47; Ni 0.00 0.00 -4.96; Ni 4.05 2.34 -1.66; Al -2.02 -1.17 4.40; Al 2.03 -1.17 4.40; Al 0.00 2.34 4.40; Ni 0.00 0.00 5.22; Ni -4.05 -2.34 -3.29; Ni -4.05 -2.34 3.83; Al 4.05 2.34 -4.16; Al 2.02 1.17 -5.82; Al -2.03 1.17 -5.82; Al 0.00 -2.34 -5.82; Ni 2.03 3.50 -4.96; Ni 4.05 0.00 -4.96; Al 4.05 2.34 4.42; Al 2.02 1.17 6.17; Al 0.00 -2.34 6.17; Al -2.02 1.17 6.17; Ni -4.05 0.00 5.24; Ni -2.02 -3.51 5.24; Ni -6.07 -3.51 0.05; Ni -0.01 2.34 -6.64; Ni 2.02 -1.17 -6.64; Ni -2.03 -1.17 -6.64; Ni 2.02 -1.17 6.93; Ni 0.00 2.34 6.93; Ni -2.03 -1.17 6.93; Al -0.01 0.00 -7.41; Al 6.07 3.50 -2.49; Al -4.05 -2.34 -5.80; Al 6.06 3.50 2.65; Al -4.05 -2.34 6.17; Al 0.00 0.00 7.75; Ni 4.05 2.34 -6.65; Ni 4.05 2.34 6.94; Al 2.01 3.51 -7.41; Al 4.04 -0.01 -7.41; Ni 6.06 3.50 -4.96; Ni 2.02 1.17 -8.34; Ni -2.04 1.17 -8.34; Ni -0.01 -2.35 -8.34; Ni -6.07 -3.51 5.24; Al 4.05 0.00 7.76; Al 2.02 3.51 7.76; Ni 2.02 1.17 8.62; Ni -2.03 1.17 8.62; Ni 0.00 -2.34 8.62; Al -0.01 2.33 -9.17; Al 2.02 -1.17 -9.17; Al -2.03 -1.17 -9.17; Ni -4.06 -2.34 -8.35; Al 0.00 2.34 9.42; Al 2.02 -1.17 9.42; Al -2.03 -1.17 9.42; Ni -0.01 -0.01 -9.75; Ni -4.05 -2.34 8.62; Al 6.07 3.51 -7.41; Ni 0.00 0.00 10.23; Al 4.04 2.33 -9.17; Al 6.07 3.51 7.76; Al 4.05 2.34 9.43; Ni 2.02 3.50 -9.75; Ni 4.04 -0.01 -9.75; Ni 4.05 0.00 10.23; Ni 2.02 3.51 10.23; Al 2.02 1.16 -10.93; Al -2.03 1.16 -10.93; Al -0.01 -2.34 -10.93; Al 2.02 1.17 11.09; Al -2.03 1.17 11.09; Al 0.00 -2.34 11.09; Al -4.06 -2.34 -10.93; Ni 6.07 3.50 -9.75; Al -4.05 -2.34 11.09; Ni -0.01 -0.01 -12.11; Ni 0.00 2.34 11.91; Ni 2.02 -1.17 11.91; Ni -2.03 -1.17 11.91; Ni 6.07 3.51 10.23; Al -0.01 0.00 12.68; Ni 2.02 3.50 -12.11; Ni 4.04 -0.01 -12.11; Ni 4.05 2.34 11.91; Al -0.01 2.33 -12.69; Al 2.02 -1.17 -12.69; Al -2.03 -1.17 -12.69; Al 2.02 3.50 12.68; Al 4.04 0.00 12.68; Al 4.04 2.33 -12.69; Ni 2.02 1.16 -13.51; Ni -0.01 -2.34 -13.51; Ni -2.03 1.16 -13.51; Ni 6.07 3.50 -12.11; Ni -4.06 -2.34 -13.51; Al 6.07 3.50 12.68"}, "run_times": ["relaxations with the learned potential PET-MAD, which propose the guest's sites, 3 runs (128 atoms): 55 to 127 s each on 16 vCPUs (AMD EPYC, Intel Xeon).", "r²SCAN relaxation, 11 runs (128 atoms): 86 to 385 s each on 8 vCPUs (AMD EPYC, AMD EPYC 9755, Intel Xeon).", "r²SCAN single point, with a search for lower electronic states, in the DFT code (128 atoms): 30 s on one H200.", "r²SCAN single point, with a search for lower electronic states, in the DFT code, 7 runs (128 atoms): 340 to 1,118 s each on 16 vCPUs (AMD EPYC, Intel Xeon).", "PBEsol stresses of the perfect crystal, for its lattice, in the DFT code (2 atoms): 5 s on 16 vCPUs (AMD EPYC).", "PBEsol single point, with a search for lower electronic states, in the DFT code, 6 runs (128 atoms): 56 to 674 s each on 16 vCPUs (AMD EPYC, Intel Xeon).", "RPBE stresses of the perfect crystal, for its lattice, in the DFT code (2 atoms): 7 s on 16 vCPUs (AMD EPYC).", "RPBE single point, with a search for lower electronic states, in the DFT code, 6 runs (128 atoms): 70 to 362 s each on 16 vCPUs (AMD EPYC)."]}